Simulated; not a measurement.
{"material": "amorphous Hf₀.₈Ge₀.₂O₂ on Si₃Ge", "family": "amorphous insulators on silicon, germanium and other cubic channels", "design": {"channel": "Si3Ge", "host": "Hf", "guest": "Ge", "share": 0.2, "nitrogen": 0}, "what": "one periodic stack of amorphous Hf₀.₈Ge₀.₂O₂ and Si₃Ge(001), with two interfaces", "formula": "Hf32Ge32O96Si64", "method": "A stack is periodic, with two abrupt interfaces on Si₃Ge(001), and has no native oxide, interlayer, hydrogen or fixed charge. The insulator has just enough extra anions to take the electrons of the faces' cut bonds. The channel is an unstrained, ordered cell of eight atoms, and not a random alloy. The insulator was melted and quenched between the faces by the learned potential PET-MAD, with every mass set to 25 u, under restraints that keep the channel whole, its back bonds free of anions, the anions apart and the film unpolarised. Then r²SCAN relaxed it for up to about eight steps at one k-point, with the channel's inner planes held, and lined up the two sides by the potentials at their atoms. The insulator's edges are medians over 6 cells of the glass alone, which PET-MAD quenched and r²SCAN relaxed. They are from PBE0 with 1/ε∞ of exact exchange, in one snapshot of PET-MAD's zero-point and 300 K vibrations. The channel's edges are HSE06's at r²SCAN's lattice, with the valence edge raised as spin–orbit coupling raises r²SCAN's. The code is our DFT code, but for the channel's lattice and spin–orbit shift and the glass's ε∞, which are VASP's.", "check_against_measurements": {"summary": "This method failed its check, against internal photoemission from one group on 12 channels and photoemission from seven groups on silicon. Between channels, a change in the insulator's conduction edge over the channel's valence edge was 0.68 eV off (root mean square), where 0.5 was allowed and predicting no change gives 0.70. A change of insulator was 0.69 eV off for electrons, against 0.64, and 0.87 for holes, against 0.92. Without silica, both were about twice as far off as predicting no change. Against internal photoemission, the conduction edges of insulators other than silica lay 0.5 eV too low on silicon, on average, and 0.5 eV too high on germanium. Barriers for holes were 0.7 eV too high on average, and Al₂O₃'s and HfO₂'s on silicon 0.9 to 2.3 eV too high. Nine of the alloy channels weren't compared, SiGe among them. The channel's gap, which the barrier for electrons subtracts, is unchecked, as are the density, the permittivity and the bonds.", "properties": {}}, "caveats": ["The potential feels no long-range field, and it sets where the ions near the interface end up, and so the interface's dipole. Melting eight pairs again in r²SCAN moved their mean barriers by up to 0.7 eV, and the standard errors leave that out.", "A stack has a gap if r²SCAN gives it over 0.3 eV at its one k-point. The others are averaged in, and the mean is unsound if they are the majority.", "By our own rule, a cell is partly crystallised if its cations' strongest Bragg peak is over half a perfect crystal's. Glassy ones have 0.15 to 0.4 of it, and some lie between.", "The hybrid's gaps of these glasses can miss those of real films by about 2 eV either way. Silica's is 9.9 eV against a measured 8.9 (Afanas'ev and Stesmans, 2000)."], "against_photoemission": "This very pair wasn't compared. In the check's HfO₂ on Si, the insulator's conduction edge over the channel's valence edge is 0.65 eV below the median of 3 series of measurements (whose values span 0.1 eV), and the barrier for holes is 1.12 eV above the median of 6 series of measurements (whose values span 0.6 eV). In the check's Hf₀.₉Si₀.₁O₂ on Si, the insulator's conduction edge over the channel's valence edge is 0.25 eV below one group's measured value, and the barrier for holes is 0.63 eV above one group's measured value. This design may miss by another amount.", "this_stack": {"electron_barrier_ev": 1.502, "hole_barrier_ev": 3.649, "r2scan_gap_at_one_k_point_ev": 0.754}, "mean_of_all_stacks": {"electron_barrier_ev": 1.816, "hole_barrier_ev": 3.338, "percent_with_a_gap": 50.0}, "partly_crystallised": false, "strongest_bragg_peak_of_the_cations": 0.199, "mean_atom_of_the_channel_faces": {"bonds_to_insulator_anions": 2.188, "bonds_to_insulator_cations": 0.0, "bonds_along_the_face": 0.0, "share_with_under_four_bonds": 0.0}, "largest_force_left_ev_angstrom": 0.217, "quench_ps": 14.1, "structure_from_learned_potential": {"lattice_angstrom": [[10.99, 0.0, 0.0], [0.0, 10.99, 0.0], [0.0, 0.0, 30.674]], "sites_fractional": [["Si", 0.0156, 0.0371, 0.4566], ["Si", 0.2287, 0.2347, 0.4647], ["Si", 0.0265, 0.5152, 0.4448], ["Si", 0.2277, 0.7237, 0.447], ["Si", 0.5201, 0.0305, 0.459], ["Si", 0.7272, 0.2377, 0.4487], ["Si", 0.5121, 0.5157, 0.4483], ["Si", 0.7358, 0.7031, 0.4539], ["Ge", 0.1331, 0.3628, 0.4043], ["Si", 0.3721, 0.1261, 0.4082], ["Ge", 0.1154, 0.8798, 0.4098], ["Si", 0.3762, 0.6272, 0.4029], ["Ge", 0.6168, 0.3727, 0.4032], ["Si", 0.8785, 0.1337, 0.4067], ["Ge", 0.6257, 0.8708, 0.4145], ["Si", 0.8774, 0.6206, 0.4026], ["Si", 0.9992, 0.2503, 0.3586], ["Ge", 0.2502, 0.9989, 0.3614], ["Si", 0.9983, 0.7532, 0.3599], ["Ge", 0.2525, 0.4983, 0.3584], ["Si", 0.4929, 0.2446, 0.3594], ["Ge", 0.7511, 0.9977, 0.3629], ["Si", 0.5033, 0.7549, 0.3609], ["Ge", 0.7494, 0.4969, 0.3581], ["Si", 0.1236, 0.1264, 0.3135], ["Si", 0.3764, 0.3736, 0.3135], ["Si", 0.1236, 0.6264, 0.3135], ["Si", 0.3764, 0.8736, 0.3135], ["Si", 0.6236, 0.1264, 0.3135], ["Si", 0.8764, 0.3736, 0.3135], ["Si", 0.6236, 0.6264, 0.3135], ["Si", 0.8764, 0.8736, 0.3135], ["Si", 0.9986, 0.0014, 0.2697], ["Si", 0.2514, 0.2486, 0.2697], ["Si", 0.9986, 0.5014, 0.2697], ["Si", 0.2514, 0.7486, 0.2697], ["Si", 0.4986, 0.0014, 0.2697], ["Si", 0.7514, 0.2486, 0.2697], ["Si", 0.4986, 0.5014, 0.2697], ["Si", 0.7514, 0.7486, 0.2697], ["Ge", 0.1236, 0.3736, 0.2249], ["Si", 0.3764, 0.1264, 0.2249], ["Ge", 0.1236, 0.8736, 0.2249], ["Si", 0.3764, 0.6264, 0.2249], ["Ge", 0.6236, 0.3736, 0.2249], ["Si", 0.8764, 0.1264, 0.2249], ["Ge", 0.6236, 0.8736, 0.2249], ["Si", 0.8764, 0.6264, 0.2249], ["Si", 0.9986, 0.2486, 0.1791], ["Ge", 0.2514, 0.0014, 0.1791], ["Si", 0.9986, 0.7486, 0.1791], ["Ge", 0.2514, 0.5014, 0.1791], ["Si", 0.4986, 0.2486, 0.1791], ["Ge", 0.7514, 0.0014, 0.1791], ["Si", 0.4986, 0.7486, 0.1791], ["Ge", 0.7514, 0.5014, 0.1791], ["Si", 0.1236, 0.1264, 0.1344], ["Si", 0.3764, 0.3736, 0.1344], ["Si", 0.1236, 0.6264, 0.1344], ["Si", 0.3764, 0.8736, 0.1344], ["Si", 0.6236, 0.1264, 0.1344], ["Si", 0.8764, 0.3736, 0.1344], ["Si", 0.6236, 0.6264, 0.1344], ["Si", 0.8764, 0.8736, 0.1344], ["Si", 0.9958, 0.0059, 0.0933], ["Si", 0.2525, 0.2495, 0.088], ["Si", 0.0016, 0.4985, 0.0908], ["Si", 0.2541, 0.7487, 0.0896], ["Si", 0.4985, 0.0037, 0.0879], ["Si", 0.7523, 0.2476, 0.0898], ["Si", 0.5048, 0.496, 0.0931], ["Si", 0.7473, 0.7523, 0.0904], ["Ge", 0.1194, 0.3713, 0.0428], ["Si", 0.3831, 0.1336, 0.0409], ["Ge", 0.1223, 0.8831, 0.0499], ["Si", 0.3901, 0.624, 0.0487], ["Ge", 0.6, 0.3505, 0.0471], ["Si", 0.8984, 0.1417, 0.0469], ["Ge", 0.6228, 0.8788, 0.0424], ["Si", 0.875, 0.6226, 0.0496], ["Si", 0.0419, 0.257, 0.981], ["Ge", 0.2326, 0.0191, 0.9982], ["Si", 0.9798, 0.7713, 0.0102], ["Ge", 0.2752, 0.4919, 0.0009], ["Si", 0.4578, 0.2417, 0.978], ["Ge", 0.7846, 0.9956, 0.0043], ["Si", 0.5256, 0.7216, 0.0002], ["Ge", 0.7287, 0.4986, 0.0104], ["Hf", 0.0144, 0.4115, 0.882], ["Hf", 0.3735, 0.3432, 0.534], ["O", 0.4796, 0.7377, 0.8681], ["O", 0.6928, 0.7006, 0.6148], ["O", 0.8028, 0.1605, 0.7046], ["O", 0.1523, 0.1541, 0.9703], ["Hf", 0.3945, 0.0665, 0.675], ["Hf", 0.684, 0.557, 0.783], ["O", 0.2742, 0.8338, 0.7947], ["Ge", 0.3051, 0.4253, 0.831], ["Hf", 0.4103, 0.5956, 0.9068], ["O", 0.8644, 0.5313, 0.7562], ["Hf", 0.3828, 0.0048, 0.7869], ["Ge", 0.7298, 0.1281, 0.6546], ["O", 0.2786, 0.7808, 0.5959], ["O", 0.2436, 0.5648, 0.7992], ["O", 0.9529, 0.9129, 0.6954], ["O", 0.7272, 0.108, 0.5601], ["O", 0.9758, 0.5855, 0.894], ["Hf", 0.3919, 0.8761, 0.9056], ["O", 0.0604, 0.721, 0.9707], ["O", 0.0976, 0.9801, 0.594], ["Hf", 0.8755, 0.5634, 0.5368], ["Hf", 0.9113, 0.0272, 0.5644], ["Hf", 0.3266, 0.677, 0.548], ["O", 0.5721, 0.1105, 0.6489], ["O", 0.109, 0.231, 0.8744], ["O", 0.5341, 0.2647, 0.56], ["Hf", 0.7375, 0.5882, 0.9064], ["O", 0.6304, 0.1302, 0.4609], ["Hf", 0.2472, 0.2732, 0.9151], ["Hf", 0.2571, 0.2966, 0.7249], ["O", 0.9078, 0.2251, 0.9627], ["O", 0.1396, 0.4452, 0.7201], ["O", 0.9456, 0.0045, 0.5015], ["O", 0.29, 0.7604, 0.4933], ["O", 0.844, 0.3651, 0.8852], ["O", 0.2696, 0.5757, 0.9521], ["O", 0.5376, 0.9041, 0.6014], ["Hf", 0.4959, 0.1404, 0.8745], ["O", 0.031, 0.4036, 0.8164], ["Hf", 0.1817, 0.1456, 0.6132], ["O", 0.0567, 0.8577, 0.8771], ["O", 0.2392, 0.2819, 0.5757], ["O", 0.5009, 0.6636, 0.5562], ["O", 0.1914, 0.3516, 0.4981], ["Hf", 0.7371, 0.0863, 0.8135], ["Ge", 0.5766, 0.3153, 0.7338], ["O", 0.3929, 0.1626, 0.9366], ["O", 0.8814, 0.8688, 0.9935], ["O", 0.8377, 0.0282, 0.6306], ["O", 0.9843, 0.9386, 0.7719], ["Ge", 0.8168, 0.5414, 0.7002], ["O", 0.5355, 0.1056, 0.811], ["O", 0.0926, 0.3603, 0.9447], ["O", 0.2802, 0.2166, 0.6663], ["Hf", 0.5241, 0.0651, 0.5704], ["O", 0.5203, 0.7419, 0.6829], ["O", 0.7024, 0.8855, 0.6756], ["O", 0.5953, 0.254, 0.9594], ["O", 0.1276, 0.1271, 0.4718], ["O", 0.9047, 0.1556, 0.7976], ["O", 0.4942, 0.0028, 0.5109], ["O", 0.7262, 0.58, 0.8435], ["O", 0.7463, 0.737, 0.7628], ["Hf", 0.107, 0.8833, 0.816], ["O", 0.5019, 0.8567, 0.7947], ["O", 0.2409, 0.9638, 0.6627], ["O", 0.5125, 0.6343, 0.7617], ["O", 0.4619, 0.9563, 0.7218], ["Hf", 0.1182, 0.5679, 0.6667], ["O", 0.2924, 0.5945, 0.674], ["O", 0.365, 0.0825, 0.6026], ["O", 0.4615, 0.7463, 0.9531], ["Ge", 0.5988, 0.5862, 0.5898], ["O", 0.5561, 0.9698, 0.9086], ["O", 0.3591, 0.3595, 0.9716], ["O", 0.7624, 0.0337, 0.9467], ["O", 0.0969, 0.1987, 0.7427], ["O", 0.0332, 0.1721, 0.6633], ["Hf", 0.4634, 0.564, 0.6908], ["O", 0.6408, 0.6309, 0.9941], ["Hf", 0.6079, 0.8496, 0.7409], ["Hf", 0.0744, 0.5434, 0.7734], ["Hf", 0.9624, 0.087, 0.7197], ["Ge", 0.7121, 0.922, 0.907], ["O", 0.1271, 0.6182, 0.46], ["Hf", 0.104, 0.416, 0.5536], ["Hf", 0.9475, 0.3098, 0.6304], ["O", 0.0319, 0.5895, 0.563], ["O", 0.8869, 0.8545, 0.5795], ["Hf", 0.7201, 0.2942, 0.5574], ["O", 0.9178, 0.4604, 0.6694], ["O", 0.4525, 0.4609, 0.4924], ["O", 0.6766, 0.1832, 0.8747], ["O", 0.6211, 0.3853, 0.7837], ["O", 0.9677, 0.4698, 0.4919], ["O", 0.4212, 0.4015, 0.7228], ["O", 0.8459, 0.6929, 0.6853], ["Hf", 0.7584, 0.2632, 0.9286], ["O", 0.27, 0.7318, 0.8873], ["O", 0.4271, 0.5254, 0.843], ["Hf", 0.8732, 0.8372, 0.6426], ["O", 0.2721, 0.5074, 0.5557], ["O", 0.5185, 0.5151, 0.6314], ["O", 0.762, 0.3009, 0.4952], ["O", 0.9017, 0.3883, 0.569], ["O", 0.3799, 0.2867, 0.8665], ["O", 0.5719, 0.5317, 0.9174], ["Hf", 0.0812, 0.2068, 0.8085], ["Hf", 0.4, 0.6999, 0.8095], ["O", 0.0229, 0.7143, 0.7983], ["O", 0.2221, 0.446, 0.8813], ["O", 0.662, 0.5093, 0.7082], ["O", 0.6219, 0.609, 0.4624], ["O", 0.0994, 0.4195, 0.6234], ["O", 0.713, 0.9832, 0.7624], ["O", 0.7376, 0.7685, 0.9181], ["O", 0.0639, 0.7522, 0.6413], ["O", 0.7014, 0.4944, 0.5622], ["O", 0.3701, 0.0049, 0.8592], ["O", 0.0131, 0.1909, 0.5804], ["O", 0.8095, 0.6989, 0.5002], ["O", 0.1847, 0.053, 0.8086], ["O", 0.0546, 0.6584, 0.7206], ["Ge", 0.171, 0.863, 0.6242], ["O", 0.7711, 0.9586, 0.856], ["Hf", 0.9225, 0.777, 0.7449], ["O", 0.2499, 0.3157, 0.7941], ["Hf", 0.0994, 0.7114, 0.9094], ["O", 0.7779, 0.4528, 0.9567], ["O", 0.3532, 0.1402, 0.7397], ["Ge", 0.5994, 0.8132, 0.6401], ["O", 0.7625, 0.2691, 0.6261], ["O", 0.283, 0.935, 0.9531], ["O", 0.3542, 0.2063, 0.4935]]}, "structure_after_r2scan": {"lattice_angstrom": [[10.99, 0.0, 0.0], [0.0, 10.99, 0.0], [0.0, 0.0, 30.674]], "sites_fractional": [["Si", 0.0116, 0.0309, 0.4536], ["Si", 0.1864, 0.2536, 0.4648], ["Si", 0.0087, 0.5213, 0.4409], ["Si", 0.223, 0.7149, 0.4467], ["Si", 0.5203, 0.0304, 0.4585], ["Si", 0.7294, 0.2352, 0.4476], ["Si", 0.5105, 0.5165, 0.4484], ["Si", 0.7343, 0.7053, 0.4533], ["Ge", 0.1233, 0.3677, 0.4023], ["Si", 0.387, 0.1103, 0.4033], ["Ge", 0.1128, 0.8729, 0.4104], ["Si", 0.3733, 0.6245, 0.4032], ["Ge", 0.6176, 0.3738, 0.4045], ["Si", 0.8763, 0.1306, 0.4056], ["Ge", 0.6219, 0.8709, 0.4128], ["Si", 0.87, 0.63, 0.3988], ["Si", 0.9964, 0.2471, 0.3578], ["Ge", 0.2454, 0.9953, 0.3614], ["Si", 0.9988, 0.7541, 0.3581], ["Ge", 0.2518, 0.4981, 0.3578], ["Si", 0.4965, 0.2472, 0.3588], ["Ge", 0.7492, 0.9977, 0.3617], ["Si", 0.4994, 0.7517, 0.3605], ["Ge", 0.7468, 0.4965, 0.3574], ["Si", 0.1236, 0.1264, 0.3135], ["Si", 0.3764, 0.3736, 0.3135], ["Si", 0.1236, 0.6264, 0.3135], ["Si", 0.3764, 0.8736, 0.3135], ["Si", 0.6236, 0.1264, 0.3135], ["Si", 0.8764, 0.3736, 0.3135], ["Si", 0.6236, 0.6264, 0.3135], ["Si", 0.8764, 0.8736, 0.3135], ["Si", 0.9986, 0.0014, 0.2697], ["Si", 0.2514, 0.2486, 0.2697], ["Si", 0.9986, 0.5014, 0.2697], ["Si", 0.2514, 0.7486, 0.2697], ["Si", 0.4986, 0.0014, 0.2697], ["Si", 0.7514, 0.2486, 0.2697], ["Si", 0.4986, 0.5014, 0.2697], ["Si", 0.7514, 0.7486, 0.2697], ["Ge", 0.1236, 0.3736, 0.2249], ["Si", 0.3764, 0.1264, 0.2249], ["Ge", 0.1236, 0.8736, 0.2249], ["Si", 0.3764, 0.6264, 0.2249], ["Ge", 0.6236, 0.3736, 0.2249], ["Si", 0.8764, 0.1264, 0.2249], ["Ge", 0.6236, 0.8736, 0.2249], ["Si", 0.8764, 0.6264, 0.2249], ["Si", 0.9986, 0.2486, 0.1791], ["Ge", 0.2514, 0.0014, 0.1791], ["Si", 0.9986, 0.7486, 0.1791], ["Ge", 0.2514, 0.5014, 0.1791], ["Si", 0.4986, 0.2486, 0.1791], ["Ge", 0.7514, 0.0014, 0.1791], ["Si", 0.4986, 0.7486, 0.1791], ["Ge", 0.7514, 0.5014, 0.1791], ["Si", 0.1236, 0.1264, 0.1344], ["Si", 0.3764, 0.3736, 0.1344], ["Si", 0.1236, 0.6264, 0.1344], ["Si", 0.3764, 0.8736, 0.1344], ["Si", 0.6236, 0.1264, 0.1344], ["Si", 0.8764, 0.3736, 0.1344], ["Si", 0.6236, 0.6264, 0.1344], ["Si", 0.8764, 0.8736, 0.1344], ["Si", 0.9964, 0.0063, 0.092], ["Si", 0.2494, 0.253, 0.0878], ["Si", 0.0014, 0.4995, 0.091], ["Si", 0.2535, 0.7492, 0.0899], ["Si", 0.4985, 0.0037, 0.0881], ["Si", 0.7513, 0.2478, 0.0878], ["Si", 0.5039, 0.4949, 0.0917], ["Si", 0.7469, 0.7528, 0.0909], ["Ge", 0.1164, 0.3765, 0.0408], ["Si", 0.3756, 0.1297, 0.0416], ["Ge", 0.1197, 0.878, 0.0491], ["Si", 0.3884, 0.6262, 0.0478], ["Ge", 0.6006, 0.352, 0.0429], ["Si", 0.8955, 0.1379, 0.0425], ["Ge", 0.6254, 0.8801, 0.0422], ["Si", 0.8757, 0.6254, 0.0501], ["Si", 0.024, 0.2465, 0.984], ["Ge", 0.2266, 0.0163, 0.9995], ["Si", 0.983, 0.7648, 0.0081], ["Ge", 0.2746, 0.495, 0.9998], ["Si", 0.449, 0.2415, 0.9802], ["Ge", 0.79, 0.9836, 0.002], ["Si", 0.5282, 0.7237, 0.0017], ["Ge", 0.7304, 0.5053, 0.0114], ["Hf", 0.9982, 0.3937, 0.8867], ["Hf", 0.379, 0.3386, 0.5338], ["O", 0.4908, 0.7398, 0.8663], ["O", 0.689, 0.6943, 0.6137], ["O", 0.7983, 0.1535, 0.7041], ["O", 0.1386, 0.1464, 0.971], ["Hf", 0.3949, 0.0642, 0.6733], ["Hf", 0.6744, 0.5606, 0.7834], ["O", 0.2551, 0.8306, 0.8007], ["Ge", 0.2927, 0.4216, 0.8364], ["Hf", 0.4373, 0.6008, 0.9079], ["O", 0.8579, 0.532, 0.7569], ["Hf", 0.3582, 0.0111, 0.7988], ["Ge", 0.7284, 0.1184, 0.6542], ["O", 0.2691, 0.7735, 0.5948], ["O", 0.2326, 0.5592, 0.8023], ["O", 0.9442, 0.908, 0.6973], ["O", 0.7275, 0.1034, 0.5589], ["O", 0.9695, 0.5721, 0.8974], ["Hf", 0.3861, 0.8757, 0.9081], ["O", 0.0656, 0.6991, 0.9716], ["O", 0.0944, 0.9772, 0.5928], ["Hf", 0.8714, 0.564, 0.5353], ["Hf", 0.9122, 0.0184, 0.5647], ["Hf", 0.3159, 0.6632, 0.5487], ["O", 0.5722, 0.1096, 0.6443], ["O", 0.094, 0.2221, 0.8766], ["O", 0.5343, 0.2594, 0.5572], ["Hf", 0.7594, 0.5853, 0.9029], ["O", 0.6301, 0.1286, 0.4581], ["Hf", 0.232, 0.2661, 0.9193], ["Hf", 0.252, 0.2822, 0.7289], ["O", 0.9048, 0.2321, 0.9504], ["O", 0.1349, 0.4342, 0.7237], ["O", 0.9507, 0.007, 0.5011], ["O", 0.2848, 0.7465, 0.4936], ["O", 0.818, 0.3872, 0.8821], ["O", 0.2766, 0.5739, 0.948], ["O", 0.54, 0.8959, 0.5992], ["Hf", 0.4938, 0.1495, 0.8833], ["O", 0.0159, 0.3927, 0.8188], ["Hf", 0.1804, 0.1406, 0.6154], ["O", 0.0645, 0.8199, 0.8825], ["O", 0.2434, 0.2678, 0.5727], ["O", 0.4893, 0.6553, 0.5585], ["O", 0.1145, 0.3336, 0.5005], ["Hf", 0.7201, 0.0876, 0.815], ["Ge", 0.5635, 0.3005, 0.7424], ["O", 0.3743, 0.1558, 0.9404], ["O", 0.8909, 0.8627, 0.9867], ["O", 0.8363, 0.0214, 0.6291], ["O", 0.9699, 0.9275, 0.775], ["Ge", 0.8099, 0.5361, 0.7012], ["O", 0.5202, 0.1085, 0.8176], ["O", 0.0868, 0.3562, 0.9481], ["O", 0.2746, 0.2158, 0.6682], ["Hf", 0.528, 0.0601, 0.5718], ["O", 0.5187, 0.7224, 0.681], ["O", 0.7013, 0.8783, 0.6741], ["O", 0.5706, 0.2466, 0.948], ["O", 0.1323, 0.1163, 0.4613], ["O", 0.8935, 0.149, 0.794], ["O", 0.4863, 0.0122, 0.5097], ["O", 0.7315, 0.5957, 0.8405], ["O", 0.737, 0.7366, 0.7595], ["Hf", 0.089, 0.8698, 0.8221], ["O", 0.4724, 0.8666, 0.7911], ["O", 0.2349, 0.9672, 0.6596], ["O", 0.504, 0.6381, 0.7648], ["O", 0.475, 0.9401, 0.7052], ["Hf", 0.1167, 0.5561, 0.6715], ["O", 0.2906, 0.5788, 0.6742], ["O", 0.3674, 0.0802, 0.6029], ["O", 0.4681, 0.7502, 0.9532], ["Ge", 0.5943, 0.5793, 0.5902], ["O", 0.5518, 0.9691, 0.9074], ["O", 0.3516, 0.359, 0.9718], ["O", 0.7569, 0.026, 0.9461], ["O", 0.0941, 0.1852, 0.7455], ["O", 0.0277, 0.1625, 0.6661], ["Hf", 0.4637, 0.5494, 0.6907], ["O", 0.637, 0.629, 0.9917], ["Hf", 0.5925, 0.848, 0.7419], ["Hf", 0.0643, 0.5341, 0.7769], ["Hf", 0.9511, 0.077, 0.7264], ["Ge", 0.7079, 0.9173, 0.9066], ["O", 0.1184, 0.6118, 0.4577], ["Hf", 0.0967, 0.3986, 0.56], ["Hf", 0.9427, 0.2975, 0.6356], ["O", 0.0367, 0.5771, 0.5566], ["O", 0.8879, 0.8476, 0.5791], ["Hf", 0.7242, 0.2912, 0.5572], ["O", 0.9111, 0.4508, 0.6718], ["O", 0.4552, 0.4639, 0.4936], ["O", 0.6751, 0.189, 0.8737], ["O", 0.6141, 0.3879, 0.7871], ["O", 0.9227, 0.4852, 0.482], ["O", 0.418, 0.3878, 0.7254], ["O", 0.8465, 0.684, 0.6842], ["Hf", 0.7453, 0.2817, 0.9275], ["O", 0.2843, 0.7261, 0.8848], ["O", 0.4156, 0.5243, 0.8464], ["Hf", 0.8705, 0.8307, 0.6435], ["O", 0.2709, 0.489, 0.553], ["O", 0.5173, 0.5, 0.631], ["O", 0.764, 0.2917, 0.4949], ["O", 0.8971, 0.3868, 0.5694], ["O", 0.3667, 0.2915, 0.8713], ["O", 0.5919, 0.5213, 0.9127], ["Hf", 0.0684, 0.2043, 0.8109], ["Hf", 0.3859, 0.7001, 0.8137], ["O", 0.0116, 0.7046, 0.8002], ["O", 0.1922, 0.4432, 0.8818], ["O", 0.6559, 0.5051, 0.7089], ["O", 0.6204, 0.6117, 0.46], ["O", 0.0973, 0.4086, 0.628], ["O", 0.6902, 0.9857, 0.7637], ["O", 0.7373, 0.7642, 0.9156], ["O", 0.0605, 0.7488, 0.6424], ["O", 0.6942, 0.4901, 0.5596], ["O", 0.3559, 0.0153, 0.866], ["O", 0.0167, 0.1957, 0.5831], ["O", 0.8037, 0.7062, 0.4999], ["O", 0.1652, 0.0448, 0.8141], ["O", 0.0534, 0.6504, 0.7232], ["Ge", 0.1658, 0.8587, 0.624], ["O", 0.7643, 0.9586, 0.8552], ["Hf", 0.9161, 0.7677, 0.7459], ["O", 0.2419, 0.3081, 0.7979], ["Hf", 0.1203, 0.671, 0.9127], ["O", 0.7818, 0.4538, 0.9585], ["O", 0.3479, 0.1211, 0.7424], ["Ge", 0.594, 0.8062, 0.6405], ["O", 0.7617, 0.2598, 0.6256], ["O", 0.2765, 0.9272, 0.9549], ["O", 0.3269, 0.2462, 0.4819]]}, "definitions": "The barrier for holes is the channel's valence edge less the insulator's, and that for electrons is the insulator's conduction edge less the channel's. By our own rule, the glass's valence edge passes over one filled level for every 20 anions, which in oxides usually puts it 0.2 to 0.7 eV under the highest, and with nitrogen can put it further. Its conduction edge passes over up to as many empty levels that are spread over fewer than ten atoms.", "run_times": ["r²SCAN and HSE06 on the channel's crystal in our DFT code (8 atoms): 120 s on 16 vCPUs (Intel Xeon).", "melt, quench and vibrations of the glass with PET-MAD, 6 runs (105 atoms): 1,122 to 1,193 s each on 4 vCPUs (Intel Xeon).", "r²SCAN relaxation of the glass in our DFT code, 6 runs (105 atoms): 299 to 1,637 s each on 16 vCPUs (Intel Xeon).", "levels of the glass in our DFT code, once with HSE06 and twice with dielectric-dependent PBE0, 6 runs (105 atoms): 559 to 3,301 s each on 16 vCPUs (Intel Xeon).", "melt and quench of the insulator on the channel with PET-MAD, 10 runs (224 atoms): 537 to 1,112 s each on 16 vCPUs (AMD EPYC, Intel Xeon).", "r²SCAN relaxation of the stack in our DFT code, 10 runs (224 atoms): 245 to 516 s each on 16 vCPUs (AMD EPYC, Intel Xeon)."]}